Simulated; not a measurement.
{"fragment": "cyclo[CH2CH2CHCHCHCHCHCH]", "formula": "C8H10", "face": "η₂-CuAl(001)", "about": "Part of a network of reactions for the thermal atomic layer deposition of CuAl on itself. The slab was cut from the crystal at rev-vdW-DF2's lattice (a = 12.064, b = 4.085, c = 6.914 Å), and is 11.3 Å thick, with its lowest 70% of atoms held and Al and Cu outermost. That cell is monoclinic, with β = 124.9°. In rev-vdW-DF2 it had the lowest surface energy of 43 endings of 6 low-index faces that aren't polar, each in its smallest cell, at chemical potentials midway between those of the film's equilibria with its two neighbouring solids. In rev-vdW-DF2's tests of this slab with Cl, CO and an adatom, a finer k-mesh than the energies' moved an energy of adsorption by up to 0.02 eV (1.6%), a wider cell (where the site was the same) by 0.01 eV (1.1%), and more held layers by 0.05 eV (3.6%), where the percentages are of those energies' mean size. The film is taken to be this form of the crystal, though it may grow in another, or be amorphous.", "method": "Plane-wave PAW DFT. rev-vdW-DF2 made the structures and vibrations, from starts that learned potentials proposed, and r²SCAN+rVV10, optB88-vdW and RPBE are single points on those structures. optB88-vdW is close kin to rev-vdW-DF2, so their agreement shows little, and RPBE has no dispersion, so it binds large fragments too weakly. A star marks what is adsorbed. Each fragment is alone in its cell on a clean face, where a film that grows is crowded and rough. Energies are electronic, with no zero-point energy unless they say so. The slab is Al60Cu55, with its lowest 80 atoms held, in a cell of 1.23 nm² by 30 Å, with a dipole correction. Its k-mesh is 2×2 shifted for structures and 3×3 shifted for energies, which are extrapolated from a Gaussian smearing of 0.2 eV. Each energy had a search for lower electronic states. rev-vdW-DF2's also tested for a magnet, and the other methods have spin only where it found one. Free molecules and solids were relaxed in rev-vdW-DF2 too, in cells and meshes of their own, and each method has one cutoff for them and the slab. Atoms count as bonded within 1.22 times the sum of their covalent radii plus 0.1 Å, and hollows of different stacking aren't told apart. Wavenumbers are with the slab held still, so by the reduced mass the stretch of a bond to one of its atoms is too low, by up to about half where that atom is much the lighter.", "search": "The learned potential PET-MAD relaxed 112 starts, which were made by docking it at random sites. It then tried 96 changes to the lowest. Another learned potential relaxed 144 more starts. DFT relaxed 5 of the proposed structures.", "known_errors": ["Against 9 binding energies of H, O and small molecules on Ru, Rh and Ir, derived from measurements, the mean absolute error was 0.33 eV (29% of the mean size) in rev-vdW-DF2, 0.49 (43%) in r²SCAN+rVV10, 0.33 (29%) in optB88-vdW and 0.29 (25%) in RPBE. In rev-vdW-DF2, all of them were too strong. RPBE's error is mostly that of NH₃ and two alkanes, which it binds too weakly or not at all. In rev-vdW-DF2, 7 differences between them of over 0.2 eV (0.61 on average) were 25% off, and 100% had the right sign. So rev-vdW-DF2 missed our pass mark (0.2 eV and 25%, with differences under 50% off and 85% right in sign). Trends between faces are barely tested. No measured case had a halogen, a precursor or a large ligand, or was on Mo or a compound.", "A random 75 early fragments were searched again, about three times as hard and from another seed. In rev-vdW-DF2 that found a state over 0.1 eV lower (3% of a mean formation energy) in 6 of them, by at most 0.8 eV. The larger ones among them had had about 50 to 65 starts on PET-MAD, where later ones have 112."], "first_starts_that_became_something_else_on_PET-MAD": {"[CH]1[CH][CH2][CH2][CH]2[CH][CH]2[CH]1*": 3, "[CH]1[CH][CH]2[CH][CH]2[CH][CH2][CH2]1*": 2, "[CH]1[CH][CH][CH]2[CH2][CH2][CH]2[CH]1*": 1}, "adsorption_energy_eV": {"reaction": "cyclo[CH2CH2CHCHCHCHCHCH](g) → cyclo[CH2CH2CHCHCHCHCHCH]*", "rev-vdW-DF2": -2.67, "r²SCAN+rVV10": -2.8, "optB88-vdW": -2.79, "RPBE": -1.42, "range": "1.38 eV, 57% of their mean size (0.13 eV without RPBE)", "signs": "agree"}, "formation_energy_eV": {"reaction": "8 CH4(g) → cyclo[CH2CH2CHCHCHCHCHCH]* + 11 H2(g)", "rev-vdW-DF2": 7.38, "r²SCAN+rVV10": 8.45, "optB88-vdW": 7.17, "RPBE": 9.68, "range": "2.51 eV, 31% of their mean size (1.28 eV without RPBE)", "signs": "agree"}, "desorption": {"about": "Whole, by detailed balance with an ideal gas, assuming that every collision sticks with no barrier, on 15 sites a nm². It may react sooner. The adsorbate's atoms vibrate harmonically on a rigid slab, with imaginary modes and those under 50 cm⁻¹ raised to that, which understates the entropy of what is loosely bound.", "°C": [200, 300, 400], "rev-vdW-DF2_zero_point_change_on_adsorbing_eV": 0.0, "free_energy_of_adsorption_at_10_Pa_eV": {"rev-vdW-DF2": [-1.26, -0.97, -0.68], "r²SCAN+rVV10": [-1.39, -1.1, -0.81], "optB88-vdW": [-1.38, -1.09, -0.8], "RPBE": [-0.01, 0.28, 0.57]}, "log10_rate_constant_per_s": {"rev-vdW-DF2": [-9.5, -4.6, -1.3], "r²SCAN+rVV10": [-10.9, -5.8, -2.3], "optB88-vdW": [-10.8, -5.7, -2.1], "RPBE": [3.8, 6.4, 8.1], "range": [14.7, 12.2, 10.4], "range_without_RPBE": [1.4, 1.2, 1.0]}}, "in_rev-vdW-DF2": {"bonded": "C to 1 Al (×3)", "bonds_to_the_slab_Å": {"C3–Al(s)": [2.17], "C15–Al(s)": [2.04], "C17–Al(s)": [2.27]}, "own_bonds_Å": {"C1–C3": 1.44, "C3–C5": 1.49, "C5–C7": 1.35, "C7–C9": 1.5, "C9–C12": 1.54, "C12–C15": 1.54, "C1–C17": 1.41, "C15–C17": 1.52}, "bader_charge_e": -1.44, "bader_charges_e": {"C1": -0.06, "C3": -0.44, "C5": -0.06, "C7": -0.03, "C9": 0.06, "C12": 0.05, "C15": -0.56, "C17": -0.37}, "work_function_eV": {"clean": 4.09, "with_it": 3.85}, "largest_move_of_a_slab_atom_Å": 0.38, "wavenumbers_cm-1": "63 79 99 132 177 221 260 285 304 336 386 472 536 592 650 703 720 739 785 823 845 869 908 940 947 993 1024 1033 1080 1109 1158 1193 1236 1242 1256 1308 1315 1353 1378 1382 1433 1441 1473 1613 2849 2896 2917 2919 2934 2944 2968 3002 3003 3041", "poses_and_their_eV_above_it_on_the_structures_mesh": [["C to 1 Al (×3)", 0.0], ["C to 1 Al (×3)", 0.05]], "structure_Å": "C1 0.00 0.00 2.35; H2 1.01 0.39 2.52; C3 -0.05 -1.44 2.30; H4 0.89 -1.89 2.65; C5 -1.23 -2.24 2.68; H6 -1.21 -3.29 2.34; C7 -2.28 -1.89 3.45; H8 -3.07 -2.64 3.60; C9 -2.44 -0.59 4.17; H10 -3.01 -0.76 5.10; H11 -1.44 -0.22 4.47; C12 -3.14 0.52 3.38; H13 -4.19 0.23 3.18; H14 -3.19 1.41 4.03; C15 -2.46 0.91 2.04; H16 -2.81 1.93 1.82; C17 -0.95 1.01 2.12; H18 -0.58 1.99 2.47; Al(s) 0.19 -1.95 0.20; Al(s) -3.19 0.07 0.32; Al(s) -0.08 1.55 0.10"}, "run_times": ["a search for a fragment's poses with the learned potential PET-MAD (133 atoms): 1,476 s on 16 vCPUs (Intel Xeon).", "relaxations with a learned potential, and not DFT (133 atoms): 24 s on one shared H100.", "rev-vdW-DF2 relaxation of a slab, 6 runs (115 to 133 atoms): 109 to 1,029 s each on 16 vCPUs (AMD EPYC, Intel Xeon).", "rev-vdW-DF2 single point on a slab, with a search for lower electronic states, 3 runs (115 to 133 atoms): 36 to 580 s each on 16 vCPUs (AMD EPYC).", "r²SCAN+rVV10 single point on a slab, with a search for lower electronic states, 2 runs (115 to 133 atoms): 228 to 538 s each on 16 vCPUs (AMD EPYC, Intel Xeon).", "optB88-vdW single point on a slab, with a search for lower electronic states, 2 runs (115 to 133 atoms): 95 to 135 s each on 16 vCPUs (AMD EPYC, Intel Xeon).", "RPBE single point on a slab, with a search for lower electronic states, 2 runs (115 to 133 atoms): 82 to 85 s each on 16 vCPUs (AMD EPYC).", "rev-vdW-DF2 force constants of an adsorbate by finite differences in the DFT code, 3 runs (133 atoms): 777 to 1,379 s each on 16 vCPUs (AMD EPYC, Intel Xeon)."]}